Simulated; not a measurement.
{"formula": "NiSbS", "space_group": "P2_1/c", "property": "plasma frequency and Fermi velocity", "method": {"name": "r²SCAN", "program": "The DFT code and BoltzTraP2 26.3.1", "known_error": "In our tests on 28 metals, its plasma frequencies missed the measured ones by 13% in the median and were mostly too high, most of all in the magnets Fe and FeSn, at 1.7 and 2.6 times the measured."}, "notes": ["BoltzTraP2 interpolated the bands from 287 irreducible k-points. The sums over the Fermi surface are at 300 K, without spin–orbit coupling. The plasma frequency is Drude's, unscreened. All electrons are taken to have one mean free path λ, which isn't calculated. Correlations that make electrons heavier are left out.", "These are the figures of the magnetic order that is given, and can change much with that order."], "caution": "The crystal's structure or ground state is in some doubt; see the notes after the results.", "values": {"plasma_frequency_eV": 2.51, "rms_fermi_velocity_1e5_m_per_s": 3.32, "resistivity_times_mean_free_path_1e-16_ohm_m2": 28.4, "lowest_plasma_frequency_eV": 2.12, "highest_plasma_frequency_eV": 2.81, "resistivity_times_mean_free_path_along_best_axis_1e-16_ohm_m2": 23.9, "resistivity_times_mean_free_path_along_worst_axis_1e-16_ohm_m2": 36.9}, "structure": {"cell": {"a": 6.14, "b": 5.907, "c": 6.206, "beta": 105.59}, "sites": [["Ni", "4e", 0.2248, 0.0163, 0.2375], ["Sb", "4e", 0.351, 0.6253, 0.145], ["S", "4e", 0.1421, 0.1289, 0.8544]], "relaxed_in": "r²SCAN", "starting_structure": "a calculated one from the Alexandria database"}, "ground_state": {"method": "r²SCAN", "program": "dft", "energy_above_hull_meV_per_atom": 20, "magnetic_order": "antiferromagnetic", "kind_of_order_is_decided_in_this_method": false}, "notes_on_the_results": {"notes": ["The plasma frequency is 2.81 eV along b, 2.56 along [10−1] and 2.12 at 2° from [101], with a root mean square of 2.51. On their own k-mesh, these sums have 0.40 states per eV and atom at the Fermi level.", "The resistivity times λ is 23.9 × 10⁻¹⁶ Ω m² along b, 27.2 along [10−1] and 36.9 along [101], with a harmonic mean of 28.4.", "The remaining notes are on the crystal's structure and ground state.", "The crystal lies 20 meV per atom above another structure of this formula, a measured one (COD 9012259) in space group P2_13.", "The magnetic order is undecided, since the lowest states are too close to rank with confidence. Only some starts reach its moments, and DFT often gives such a metal moments that the real one lacks, so this one's may not be real."]}, "run_times": {"this_property": ["r²SCAN single point with band energies, 3 runs (12 atoms, 432 k-points, spin-polarised): from 39 s (bands at 106 k-points) to 2.3 min (bands at 320 k-points) on 16 vCPUs, summing to 3.6 min.", "BoltzTraP2, band interpolation and Boltzmann transport, 2 runs (12 atoms): 6 s (10 bands, 106 irreducible k-points) and 7 s (12 bands, 287 irreducible k-points) on 4 vCPUs (Intel Xeon).", "Together these used 58 vCPU-minutes."]}}